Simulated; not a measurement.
{"material": "amorphous Mg₀.₆B₀.₄O₁.₂ on Si", "family": "amorphous insulators on silicon, germanium and other cubic channels", "design": {"channel": "Si", "host": "Mg", "guest": "B", "share": 0.4, "nitrogen": 0}, "what": "one periodic stack of amorphous Mg₀.₆B₀.₄O₁.₂ and Si(001), with two interfaces", "formula": "Mg39B26O94Si88", "method": "A stack is periodic, with two abrupt interfaces on Si(001), and has no native oxide, interlayer, hydrogen or fixed charge. The insulator has just enough extra anions to take the electrons of the faces' cut bonds. The insulator was melted and quenched between the faces by the learned potential PET-MAD, with every mass set to 25 u, under restraints that keep the channel whole, its back bonds free of anions, the anions apart and the film unpolarised. Then r²SCAN relaxed it for up to about eight steps at one k-point, with the channel's inner planes held, and lined up the two sides by the potentials at their atoms. The insulator's edges are medians over 6 cells of the glass alone, which PET-MAD quenched and r²SCAN relaxed. They are from PBE0 with 1/ε∞ of exact exchange, in one snapshot of PET-MAD's zero-point and 300 K vibrations. The channel's edges are HSE06's at r²SCAN's lattice, with the valence edge raised as spin–orbit coupling raises r²SCAN's. The code is our DFT code, but for the channel's lattice and spin–orbit shift and the glass's ε∞, which are VASP's.", "check_against_measurements": {"summary": "This method failed its check, against internal photoemission from one group on 12 channels and photoemission from seven groups on silicon. Between channels, a change in the insulator's conduction edge over the channel's valence edge was 0.68 eV off (root mean square), where 0.5 was allowed and predicting no change gives 0.70. A change of insulator was 0.69 eV off for electrons, against 0.64, and 0.87 for holes, against 0.92. Without silica, both were about twice as far off as predicting no change. Against internal photoemission, the conduction edges of insulators other than silica lay 0.5 eV too low on silicon, on average, and 0.5 eV too high on germanium. Barriers for holes were 0.7 eV too high on average, and Al₂O₃'s and HfO₂'s on silicon 0.9 to 2.3 eV too high. Nine of the alloy channels weren't compared, SiGe among them. The channel's gap, which the barrier for electrons subtracts, is unchecked, as are the density, the permittivity and the bonds.", "properties": {}}, "caveats": ["The potential feels no long-range field, and it sets where the ions near the interface end up, and so the interface's dipole. Melting eight pairs again in r²SCAN moved their mean barriers by up to 0.7 eV, and the standard errors leave that out.", "A stack has a gap if r²SCAN gives it over 0.3 eV at its one k-point. The others are averaged in, and the mean is unsound if they are the majority.", "By our own rule, a cell is partly crystallised if its cations' strongest Bragg peak is over half a perfect crystal's. Glassy ones have 0.15 to 0.4 of it, and some lie between.", "The hybrid's gaps of these glasses can miss those of real films by about 2 eV either way. Silica's is 9.9 eV against a measured 8.9 (Afanas'ev and Stesmans, 2000)."], "against_photoemission": "This very pair wasn't compared. In the check's MgO on Si, the insulator's conduction edge over the channel's valence edge is 0.80 eV below one group's measured value, and the barrier for holes is 0.31 eV above what follows from that group's gap of the insulator. This design may miss by another amount.", "this_stack": {"electron_barrier_ev": 2.412, "hole_barrier_ev": 3.967, "r2scan_gap_at_one_k_point_ev": 1.051}, "mean_of_all_stacks": {"electron_barrier_ev": 1.931, "hole_barrier_ev": 4.452, "percent_with_a_gap": 100.0}, "partly_crystallised": false, "strongest_bragg_peak_of_the_cations": 0.133, "mean_atom_of_the_channel_faces": {"bonds_to_insulator_anions": 2.062, "bonds_to_insulator_cations": 0.0, "bonds_along_the_face": 0.0, "share_with_under_four_bonds": 0.0}, "largest_force_left_ev_angstrom": 0.108, "quench_ps": 14.7, "structure_from_learned_potential": {"lattice_angstrom": [[10.88, 0.0, 0.0], [0.0, 10.88, 0.0], [0.0, 0.0, 30.935]], "sites_fractional": [["Si", 0.0125, 0.0139, 0.4455], ["Si", 0.2165, 0.2319, 0.4453], ["Si", 0.9814, 0.4894, 0.4344], ["Si", 0.2661, 0.7725, 0.4315], ["Si", 0.4741, 0.9796, 0.4455], ["Si", 0.7758, 0.286, 0.4417], ["Si", 0.525, 0.513, 0.4435], ["Si", 0.7441, 0.733, 0.4406], ["Si", 0.1277, 0.3746, 0.3962], ["Si", 0.3682, 0.1267, 0.4012], ["Si", 0.1175, 0.8837, 0.3932], ["Si", 0.3848, 0.6239, 0.397], ["Si", 0.6298, 0.3799, 0.3959], ["Si", 0.8778, 0.133, 0.3975], ["Si", 0.6243, 0.8776, 0.4006], ["Si", 0.8705, 0.6263, 0.3923], ["Si", 0.0004, 0.2521, 0.3516], ["Si", 0.2526, 0.0036, 0.3518], ["Si", 0.9997, 0.7515, 0.3508], ["Si", 0.2533, 0.5011, 0.353], ["Si", 0.4982, 0.249, 0.3549], ["Si", 0.7507, 0.0038, 0.3548], ["Si", 0.5053, 0.7527, 0.3528], ["Si", 0.7476, 0.5003, 0.3497], ["Si", 0.125, 0.125, 0.3077], ["Si", 0.375, 0.375, 0.3077], ["Si", 0.125, 0.625, 0.3077], ["Si", 0.375, 0.875, 0.3077], ["Si", 0.625, 0.125, 0.3077], ["Si", 0.875, 0.375, 0.3077], ["Si", 0.625, 0.625, 0.3077], ["Si", 0.875, 0.875, 0.3077], ["Si", 0.0, 0.0, 0.2638], ["Si", 0.25, 0.25, 0.2638], ["Si", 0.0, 0.5, 0.2638], ["Si", 0.25, 0.75, 0.2638], ["Si", 0.5, 0.0, 0.2638], ["Si", 0.75, 0.25, 0.2638], ["Si", 0.5, 0.5, 0.2638], ["Si", 0.75, 0.75, 0.2638], ["Si", 0.125, 0.375, 0.2198], ["Si", 0.375, 0.125, 0.2198], ["Si", 0.125, 0.875, 0.2198], ["Si", 0.375, 0.625, 0.2198], ["Si", 0.625, 0.375, 0.2198], ["Si", 0.875, 0.125, 0.2198], ["Si", 0.625, 0.875, 0.2198], ["Si", 0.875, 0.625, 0.2198], ["Si", 0.0, 0.25, 0.1758], ["Si", 0.25, 0.0, 0.1758], ["Si", 0.0, 0.75, 0.1758], ["Si", 0.25, 0.5, 0.1758], ["Si", 0.5, 0.25, 0.1758], ["Si", 0.75, 0.0, 0.1758], ["Si", 0.5, 0.75, 0.1758], ["Si", 0.75, 0.5, 0.1758], ["Si", 0.125, 0.125, 0.1319], ["Si", 0.375, 0.375, 0.1319], ["Si", 0.125, 0.625, 0.1319], ["Si", 0.375, 0.875, 0.1319], ["Si", 0.625, 0.125, 0.1319], ["Si", 0.875, 0.375, 0.1319], ["Si", 0.625, 0.625, 0.1319], ["Si", 0.875, 0.875, 0.1319], ["Si", 0.003, 0.998, 0.0871], ["Si", 0.2523, 0.2484, 0.0854], ["Si", 0.001, 0.5029, 0.0859], ["Si", 0.2501, 0.7454, 0.087], ["Si", 0.501, 0.0028, 0.0864], ["Si", 0.7536, 0.2417, 0.0896], ["Si", 0.4983, 0.503, 0.0883], ["Si", 0.7514, 0.7454, 0.0872], ["Si", 0.1306, 0.3803, 0.042], ["Si", 0.3772, 0.1228, 0.0384], ["Si", 0.1263, 0.8696, 0.0427], ["Si", 0.3718, 0.6197, 0.0412], ["Si", 0.6273, 0.3702, 0.0501], ["Si", 0.8734, 0.1187, 0.0432], ["Si", 0.6294, 0.8744, 0.0447], ["Si", 0.8709, 0.6217, 0.0395], ["Si", 0.9833, 0.2666, 0.0047], ["Si", 0.2718, 0.9669, 0.9978], ["Si", 0.9788, 0.7702, 0.9981], ["Si", 0.2733, 0.4775, 0.992], ["Si", 0.4918, 0.2799, 0.0013], ["Si", 0.7683, 0.9751, 0.9975], ["Si", 0.4862, 0.766, 0.0032], ["Si", 0.7663, 0.4576, 0.0022], ["Mg", 0.3153, 0.9068, 0.6956], ["O", 0.4319, 0.9258, 0.8227], ["O", 0.4076, 0.0259, 0.6569], ["Mg", 0.2705, 0.8746, 0.5156], ["Mg", 0.491, 0.6694, 0.6739], ["B", 0.1338, 0.2674, 0.7091], ["O", 0.8309, 0.7295, 0.5923], ["O", 0.8999, 0.0249, 0.8627], ["O", 0.7109, 0.0397, 0.611], ["O", 0.3788, 0.2142, 0.6949], ["O", 0.6995, 0.2542, 0.4851], ["O", 0.6387, 0.6246, 0.4624], ["Mg", 0.0989, 0.4646, 0.8983], ["Mg", 0.5605, 0.0786, 0.9272], ["O", 0.3872, 0.378, 0.9861], ["Mg", 0.722, 0.0823, 0.7404], ["B", 0.3545, 0.141, 0.6603], ["O", 0.0288, 0.7153, 0.9523], ["O", 0.0363, 0.5808, 0.4743], ["O", 0.4855, 0.8327, 0.705], ["O", 0.8758, 0.983, 0.4699], ["Mg", 0.5592, 0.8709, 0.5389], ["Mg", 0.0492, 0.897, 0.8506], ["O", 0.1905, 0.012, 0.8741], ["Mg", 0.994, 0.0439, 0.756], ["Mg", 0.2155, 0.3391, 0.6305], ["O", 0.0692, 0.2995, 0.6718], ["O", 0.8791, 0.3657, 0.9877], ["O", 0.4221, 0.5784, 0.7228], ["Mg", 0.3353, 0.571, 0.8906], ["O", 0.5529, 0.9731, 0.7604], ["O", 0.6146, 0.8305, 0.8964], ["O", 0.5956, 0.698, 0.5352], ["O", 0.4629, 0.407, 0.5735], ["O", 0.5661, 0.2112, 0.8118], ["B", 0.1145, 0.4922, 0.5581], ["B", 0.717, 0.1689, 0.6074], ["O", 0.1855, 0.7715, 0.8455], ["O", 0.544, 0.7143, 0.958], ["O", 0.0958, 0.9276, 0.484], ["O", 0.6649, 0.9548, 0.6973], ["O", 0.9589, 0.8811, 0.689], ["Mg", 0.3331, 0.4051, 0.5288], ["B", 0.6325, 0.3649, 0.9341], ["Mg", 0.7066, 0.6129, 0.7673], ["O", 0.3868, 0.8716, 0.9887], ["Mg", 0.9304, 0.1746, 0.6643], ["B", 0.662, 0.1619, 0.8367], ["B", 0.6493, 0.6135, 0.5116], ["O", 0.3601, 0.8745, 0.457], ["O", 0.4253, 0.7313, 0.8926], ["Mg", 0.4281, 0.1065, 0.8468], ["O", 0.5751, 0.2598, 0.9541], ["Mg", 0.658, 0.6721, 0.601], ["O", 0.4574, 0.3442, 0.7659], ["O", 0.6335, 0.3735, 0.8907], ["O", 0.9323, 0.4225, 0.7467], ["O", 0.7278, 0.528, 0.527], ["O", 0.749, 0.7966, 0.8218], ["B", 0.4543, 0.4644, 0.6134], ["Mg", 0.8251, 0.6439, 0.8553], ["O", 0.3908, 0.0412, 0.9054], ["O", 0.6558, 0.2581, 0.7433], ["B", 0.031, 0.9347, 0.6583], ["O", 0.8758, 0.1632, 0.7242], ["Mg", 0.0728, 0.4874, 0.7115], ["O", 0.6937, 0.6899, 0.6701], ["O", 0.3347, 0.9866, 0.7573], ["O", 0.1321, 0.1541, 0.7278], ["Mg", 0.1706, 0.0344, 0.6083], ["B", 0.5855, 0.4834, 0.8705], ["O", 0.7119, 0.0148, 0.9514], ["Mg", 0.5691, 0.7498, 0.8376], ["O", 0.214, 0.9911, 0.9509], ["O", 0.2052, 0.783, 0.7216], ["Mg", 0.3143, 0.8693, 0.8731], ["O", 0.9433, 0.8928, 0.5371], ["O", 0.4639, 0.4741, 0.8613], ["O", 0.2043, 0.3634, 0.7267], ["O", 0.6535, 0.5842, 0.8628], ["O", 0.3827, 0.8387, 0.5604], ["O", 0.1678, 0.3937, 0.5749], ["O", 0.0542, 0.2918, 0.8937], ["O", 0.8236, 0.7545, 0.7515], ["Mg", 0.8772, 0.2744, 0.774], ["O", 0.1522, 0.9052, 0.6514], ["Mg", 0.1464, 0.181, 0.8492], ["B", 0.1101, 0.2294, 0.926], ["B", 0.5643, 0.9131, 0.7208], ["O", 0.228, 0.1899, 0.917], ["O", 0.1495, 0.9522, 0.5549], ["B", 0.4192, 0.8028, 0.6007], ["O", 0.3532, 0.7517, 0.6337], ["O", 0.6897, 0.5112, 0.7157], ["O", 0.2178, 0.4823, 0.8514], ["O", 0.2685, 0.1692, 0.6287], ["O", 0.6803, 0.4596, 0.9581], ["B", 0.7971, 0.8428, 0.784], ["Mg", 0.0276, 0.7714, 0.7391], ["O", 0.8454, 0.5408, 0.803], ["O", 0.6723, 0.2186, 0.5698], ["O", 0.1952, 0.5466, 0.5254], ["O", 0.0409, 0.5971, 0.769], ["Mg", 0.6715, 0.1066, 0.5176], ["O", 0.1006, 0.1377, 0.4545], ["Mg", 0.7721, 0.9219, 0.8917], ["O", 0.543, 0.6718, 0.78], ["O", 0.3286, 0.6566, 0.7877], ["B", 0.43, 0.6346, 0.763], ["O", 0.0612, 0.8991, 0.7846], ["O", 0.8019, 0.5022, 0.6519], ["Mg", 0.7902, 0.8242, 0.6951], ["O", 0.8821, 0.3913, 0.4546], ["O", 0.5473, 0.8263, 0.6069], ["Mg", 0.3002, 0.1781, 0.7539], ["O", 0.7686, 0.2336, 0.6414], ["O", 0.0077, 0.5515, 0.5665], ["Mg", 0.8771, 0.6453, 0.5361], ["B", 0.256, 0.0588, 0.9132], ["B", 0.9377, 0.5223, 0.7745], ["O", 0.2728, 0.289, 0.4876], ["O", 0.8196, 0.7694, 0.4861], ["Mg", 0.2339, 0.834, 0.7822], ["B", 0.8396, 0.9012, 0.5038], ["B", 0.5607, 0.2777, 0.7713], ["O", 0.626, 0.0885, 0.8685], ["O", 0.8764, 0.8748, 0.9858], ["B", 0.5298, 0.7611, 0.9165], ["O", 0.0553, 0.2027, 0.9647], ["Mg", 0.9328, 0.5966, 0.6238], ["O", 0.5368, 0.555, 0.6245], ["O", 0.9688, 0.5859, 0.8934], ["O", 0.3638, 0.4344, 0.6435], ["Mg", 0.3838, 0.4043, 0.7079], ["O", 0.8149, 0.963, 0.7741], ["O", 0.2326, 0.5151, 0.9432], ["B", 0.972, 0.699, 0.9124], ["O", 0.9892, 0.1643, 0.8111], ["O", 0.7363, 0.9394, 0.5294], ["O", 0.4875, 0.4586, 0.4897], ["B", 0.1481, 0.6114, 0.4917], ["O", 0.0601, 0.6081, 0.6664], ["B", 0.4374, 0.959, 0.7805], ["Mg", 0.6194, 0.3733, 0.537], ["B", 0.0596, 0.9298, 0.5265], ["Mg", 0.1733, 0.6157, 0.8146], ["Mg", 0.192, 0.7218, 0.6628], ["Mg", 0.7437, 0.3509, 0.691], ["Mg", 0.3523, 0.3859, 0.8217], ["B", 0.7292, 0.5694, 0.6791], ["O", 0.5226, 0.0093, 0.4943], ["Mg", 0.5711, 0.9722, 0.6422], ["O", 0.9838, 0.0254, 0.6305], ["O", 0.9141, 0.7919, 0.8902], ["O", 0.3006, 0.21, 0.8181], ["O", 0.2155, 0.712, 0.479], ["B", 0.8927, 0.1175, 0.8354], ["O", 0.7822, 0.1861, 0.824], ["Mg", 0.8325, 0.9171, 0.5881]]}, "structure_after_r2scan": {"lattice_angstrom": [[10.88, 0.0, 0.0], [0.0, 10.88, 0.0], [0.0, 0.0, 30.935]], "sites_fractional": [["Si", 0.0126, 0.0143, 0.4448], ["Si", 0.2173, 0.2306, 0.4449], ["Si", 0.9805, 0.4872, 0.4333], ["Si", 0.2673, 0.7713, 0.4308], ["Si", 0.4746, 0.9784, 0.4448], ["Si", 0.7748, 0.2862, 0.4408], ["Si", 0.5248, 0.5131, 0.4428], ["Si", 0.7434, 0.7311, 0.4401], ["Si", 0.1281, 0.3736, 0.3961], ["Si", 0.3682, 0.1252, 0.4011], ["Si", 0.1172, 0.8824, 0.3939], ["Si", 0.3851, 0.6229, 0.3967], ["Si", 0.6283, 0.3793, 0.3958], ["Si", 0.8794, 0.1319, 0.3985], ["Si", 0.6252, 0.8777, 0.4005], ["Si", 0.8704, 0.6254, 0.3919], ["Si", 0.9995, 0.2516, 0.3515], ["Si", 0.2519, 0.0021, 0.3518], ["Si", 0.0004, 0.7515, 0.3506], ["Si", 0.2525, 0.5005, 0.3527], ["Si", 0.4973, 0.2483, 0.3544], ["Si", 0.7524, 0.0049, 0.3545], ["Si", 0.5059, 0.7524, 0.3525], ["Si", 0.7467, 0.4994, 0.3494], ["Si", 0.125, 0.125, 0.3077], ["Si", 0.375, 0.375, 0.3077], ["Si", 0.125, 0.625, 0.3077], ["Si", 0.375, 0.875, 0.3077], ["Si", 0.625, 0.125, 0.3077], ["Si", 0.875, 0.375, 0.3077], ["Si", 0.625, 0.625, 0.3077], ["Si", 0.875, 0.875, 0.3077], ["Si", 0.0, 0.0, 0.2638], ["Si", 0.25, 0.25, 0.2638], ["Si", 0.0, 0.5, 0.2638], ["Si", 0.25, 0.75, 0.2638], ["Si", 0.5, 0.0, 0.2638], ["Si", 0.75, 0.25, 0.2638], ["Si", 0.5, 0.5, 0.2638], ["Si", 0.75, 0.75, 0.2638], ["Si", 0.125, 0.375, 0.2198], ["Si", 0.375, 0.125, 0.2198], ["Si", 0.125, 0.875, 0.2198], ["Si", 0.375, 0.625, 0.2198], ["Si", 0.625, 0.375, 0.2198], ["Si", 0.875, 0.125, 0.2198], ["Si", 0.625, 0.875, 0.2198], ["Si", 0.875, 0.625, 0.2198], ["Si", 0.0, 0.25, 0.1758], ["Si", 0.25, 0.0, 0.1758], ["Si", 0.0, 0.75, 0.1758], ["Si", 0.25, 0.5, 0.1758], ["Si", 0.5, 0.25, 0.1758], ["Si", 0.75, 0.0, 0.1758], ["Si", 0.5, 0.75, 0.1758], ["Si", 0.75, 0.5, 0.1758], ["Si", 0.125, 0.125, 0.1319], ["Si", 0.375, 0.375, 0.1319], ["Si", 0.125, 0.625, 0.1319], ["Si", 0.375, 0.875, 0.1319], ["Si", 0.625, 0.125, 0.1319], ["Si", 0.875, 0.375, 0.1319], ["Si", 0.625, 0.625, 0.1319], ["Si", 0.875, 0.875, 0.1319], ["Si", 0.0025, 0.998, 0.0873], ["Si", 0.2521, 0.2494, 0.0856], ["Si", 0.0008, 0.5028, 0.0861], ["Si", 0.2495, 0.7462, 0.087], ["Si", 0.5004, 0.0027, 0.0868], ["Si", 0.7533, 0.2421, 0.0899], ["Si", 0.4974, 0.5037, 0.0886], ["Si", 0.7514, 0.7456, 0.0876], ["Si", 0.1299, 0.3805, 0.0419], ["Si", 0.3769, 0.123, 0.0385], ["Si", 0.1252, 0.8702, 0.0424], ["Si", 0.3718, 0.6209, 0.0411], ["Si", 0.6269, 0.3714, 0.0508], ["Si", 0.8727, 0.119, 0.0436], ["Si", 0.6277, 0.8736, 0.0454], ["Si", 0.8701, 0.622, 0.0397], ["Si", 0.9822, 0.2664, 0.0052], ["Si", 0.2714, 0.9675, 0.9979], ["Si", 0.9765, 0.7712, 0.9984], ["Si", 0.2731, 0.4787, 0.9927], ["Si", 0.4909, 0.2822, 0.0025], ["Si", 0.7665, 0.975, 0.9991], ["Si", 0.4855, 0.7675, 0.0031], ["Si", 0.7655, 0.4578, 0.0029], ["Mg", 0.3108, 0.9051, 0.6954], ["O", 0.4328, 0.9275, 0.8228], ["O", 0.4056, 0.0235, 0.656], ["Mg", 0.2702, 0.8736, 0.515], ["Mg", 0.4904, 0.6659, 0.6734], ["B", 0.1326, 0.2604, 0.7093], ["O", 0.8304, 0.723, 0.5924], ["O", 0.8981, 0.0254, 0.8649], ["O", 0.7152, 0.0368, 0.612], ["O", 0.3847, 0.2095, 0.6959], ["O", 0.701, 0.2528, 0.4848], ["O", 0.6385, 0.6228, 0.4619], ["Mg", 0.0994, 0.4652, 0.8987], ["Mg", 0.5553, 0.0795, 0.9294], ["O", 0.3871, 0.3798, 0.9863], ["Mg", 0.7189, 0.0767, 0.7401], ["B", 0.3551, 0.1397, 0.6608], ["O", 0.0258, 0.7154, 0.9525], ["O", 0.0387, 0.5777, 0.4727], ["O", 0.4801, 0.8293, 0.7053], ["O", 0.8768, 0.9823, 0.471], ["Mg", 0.56, 0.8682, 0.5378], ["Mg", 0.047, 0.8964, 0.8509], ["O", 0.188, 0.0116, 0.8741], ["Mg", 0.993, 0.0456, 0.7582], ["Mg", 0.2121, 0.3414, 0.6307], ["O", 0.066, 0.2945, 0.6727], ["O", 0.8778, 0.3656, 0.9882], ["O", 0.4178, 0.5759, 0.7225], ["Mg", 0.3361, 0.5708, 0.8907], ["O", 0.5489, 0.9742, 0.7592], ["O", 0.6197, 0.8272, 0.8957], ["O", 0.5937, 0.6949, 0.5347], ["O", 0.4645, 0.4015, 0.5733], ["O", 0.5657, 0.2132, 0.8137], ["B", 0.1148, 0.4893, 0.5567], ["B", 0.7198, 0.166, 0.6075], ["O", 0.1839, 0.7708, 0.8455], ["O", 0.544, 0.7168, 0.9578], ["O", 0.0972, 0.9287, 0.4847], ["O", 0.6615, 0.9498, 0.6965], ["O", 0.9576, 0.866, 0.6841], ["Mg", 0.3349, 0.4044, 0.5282], ["B", 0.6316, 0.3647, 0.9351], ["Mg", 0.7058, 0.6133, 0.7677], ["O", 0.3864, 0.8729, 0.988], ["Mg", 0.9292, 0.1678, 0.6647], ["B", 0.66, 0.1644, 0.8395], ["B", 0.6468, 0.6096, 0.5111], ["O", 0.3606, 0.8739, 0.4566], ["O", 0.4278, 0.7314, 0.8918], ["Mg", 0.4282, 0.1075, 0.8478], ["O", 0.573, 0.2607, 0.9552], ["Mg", 0.6564, 0.6676, 0.6001], ["O", 0.4611, 0.3436, 0.7661], ["O", 0.6325, 0.3714, 0.8916], ["O", 0.9309, 0.4165, 0.7462], ["O", 0.7267, 0.5255, 0.5269], ["O", 0.7462, 0.7835, 0.8182], ["B", 0.4558, 0.4588, 0.6132], ["Mg", 0.8246, 0.6414, 0.8548], ["O", 0.3876, 0.0405, 0.9059], ["O", 0.6642, 0.2593, 0.7469], ["B", 0.0324, 0.9277, 0.6563], ["O", 0.8742, 0.1573, 0.7246], ["Mg", 0.0728, 0.4787, 0.7106], ["O", 0.6894, 0.6855, 0.6695], ["O", 0.3309, 0.9836, 0.7578], ["O", 0.1322, 0.1468, 0.7279], ["Mg", 0.1747, 0.0325, 0.6084], ["B", 0.5855, 0.4803, 0.8707], ["O", 0.7072, 0.0142, 0.9532], ["Mg", 0.5688, 0.7463, 0.8373], ["O", 0.2107, 0.991, 0.9513], ["O", 0.2002, 0.7801, 0.721], ["Mg", 0.3136, 0.8692, 0.8727], ["O", 0.9441, 0.8859, 0.537], ["O", 0.4634, 0.4715, 0.8617], ["O", 0.2056, 0.355, 0.7268], ["O", 0.6535, 0.5804, 0.8624], ["O", 0.3837, 0.8383, 0.5598], ["O", 0.1693, 0.3921, 0.5741], ["O", 0.052, 0.2936, 0.8942], ["O", 0.825, 0.7529, 0.7485], ["Mg", 0.8642, 0.2719, 0.7744], ["O", 0.1551, 0.9015, 0.6509], ["Mg", 0.1454, 0.1823, 0.8497], ["B", 0.1072, 0.2293, 0.9263], ["B", 0.5599, 0.9103, 0.7201], ["O", 0.2249, 0.1895, 0.9169], ["O", 0.1493, 0.9458, 0.5559], ["B", 0.4196, 0.7998, 0.6], ["O", 0.3542, 0.7461, 0.6325], ["O", 0.6871, 0.5088, 0.7159], ["O", 0.218, 0.4816, 0.8514], ["O", 0.2663, 0.171, 0.6305], ["O", 0.6802, 0.46, 0.9584], ["B", 0.7959, 0.8376, 0.7821], ["Mg", 0.0235, 0.7701, 0.7385], ["O", 0.8457, 0.5375, 0.8022], ["O", 0.6766, 0.2139, 0.5695], ["O", 0.1953, 0.5448, 0.5245], ["O", 0.0404, 0.5922, 0.7675], ["Mg", 0.6758, 0.1029, 0.5161], ["O", 0.1021, 0.1372, 0.4553], ["Mg", 0.7754, 0.9236, 0.8972], ["O", 0.54, 0.6687, 0.7795], ["O", 0.3256, 0.6579, 0.7871], ["B", 0.4268, 0.6332, 0.7624], ["O", 0.0571, 0.8962, 0.7845], ["O", 0.8071, 0.5011, 0.6538], ["Mg", 0.7877, 0.8203, 0.692], ["O", 0.8822, 0.3898, 0.4542], ["O", 0.5478, 0.8237, 0.6066], ["Mg", 0.2998, 0.177, 0.7541], ["O", 0.7686, 0.2321, 0.6418], ["O", 0.0065, 0.5463, 0.5649], ["Mg", 0.8757, 0.6415, 0.5357], ["B", 0.2532, 0.058, 0.9135], ["B", 0.9373, 0.5174, 0.7736], ["O", 0.2754, 0.2883, 0.4871], ["O", 0.8192, 0.7666, 0.4856], ["Mg", 0.2303, 0.8316, 0.7815], ["B", 0.8407, 0.8975, 0.5038], ["B", 0.5644, 0.2788, 0.7731], ["O", 0.6215, 0.092, 0.8711], ["O", 0.8739, 0.8755, 0.9852], ["B", 0.5326, 0.7612, 0.916], ["O", 0.0517, 0.2018, 0.9647], ["Mg", 0.9365, 0.5906, 0.623], ["O", 0.5378, 0.5498, 0.6243], ["O", 0.97, 0.5866, 0.8927], ["O", 0.3659, 0.4288, 0.6435], ["Mg", 0.3868, 0.4001, 0.7077], ["O", 0.8115, 0.9594, 0.7746], ["O", 0.2329, 0.5156, 0.9436], ["B", 0.9708, 0.699, 0.9123], ["O", 0.9859, 0.1636, 0.8122], ["O", 0.7373, 0.9353, 0.5298], ["O", 0.4892, 0.4594, 0.4895], ["B", 0.1494, 0.6092, 0.4904], ["O", 0.0726, 0.5896, 0.6626], ["B", 0.4352, 0.9589, 0.7805], ["Mg", 0.6215, 0.3682, 0.5361], ["B", 0.06, 0.9251, 0.5268], ["Mg", 0.1711, 0.614, 0.8145], ["Mg", 0.194, 0.7146, 0.6622], ["Mg", 0.7493, 0.3502, 0.6914], ["Mg", 0.3524, 0.3849, 0.8218], ["B", 0.7283, 0.5667, 0.6793], ["O", 0.5243, 0.0082, 0.4935], ["Mg", 0.5701, 0.9716, 0.6409], ["O", 0.9868, 0.0226, 0.6302], ["O", 0.9114, 0.7915, 0.8903], ["O", 0.3002, 0.2097, 0.8182], ["O", 0.2171, 0.71, 0.4782], ["B", 0.8907, 0.1186, 0.8377], ["O", 0.7807, 0.1878, 0.8274], ["Mg", 0.833, 0.911, 0.5877]]}, "definitions": "The barrier for holes is the channel's valence edge less the insulator's, and that for electrons is the insulator's conduction edge less the channel's. By our own rule, the glass's valence edge passes over one filled level for every 20 anions, which in oxides usually puts it 0.2 to 0.7 eV under the highest, and with nitrogen can put it further. Its conduction edge passes over up to as many empty levels that are spread over fewer than ten atoms.", "run_times": ["r²SCAN and HSE06 on the channel's crystal in our DFT code (8 atoms): 26 s on 16 vCPUs (Intel Xeon).", "melt, quench and vibrations of the glass with PET-MAD, 6 runs (132 atoms): 3,853 to 4,611 s each on 4 vCPUs (AMD EPYC).", "r²SCAN relaxation of the glass in our DFT code, 6 runs (132 atoms): 146 to 517 s each on 16 vCPUs (AMD EPYC, Intel Xeon).", "levels of the glass in our DFT code, once with HSE06 and twice with dielectric-dependent PBE0, 6 runs (132 atoms): 343 to 592 s each on 16 vCPUs (Intel Xeon).", "melt and quench of the insulator on the channel with PET-MAD, 10 runs (247 atoms): 493 to 1,513 s each on 16 vCPUs (AMD EPYC, Intel Xeon).", "r²SCAN relaxation of the stack in our DFT code, 10 runs (247 atoms): 98 to 249 s each on 16 vCPUs (AMD EPYC, Intel Xeon)."]}